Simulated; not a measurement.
{"molecule": "RuMe2", "what": "How dimethylruthenium ionises, takes up an electron and breaks into ions, in the gas", "formula": "C2H6Ru", "ligands": {"Me": "methyl"}, "about": "Each species is calculated as one molecule in vacuum, in its lowest form found. Molecules are chosen to fill series, and some have never been made.", "series": ["The ions of MMe2, in the gas", "The ions of RuMeX, in the gas", "The ions of RuX2, in the gas", "The ions of RuCp₂₋ₙMeₙ, in the gas", "The ions of Ru(EtCp)₂₋ₙMeₙ, in the gas", "The ions of RuMeₙ, in the gas", "The ions of RuMe₂₋ₙFₙ, in the gas", "The ions of RuMe₂₋ₙClₙ, in the gas", "Ions by the loss of Me from MMe2, in the gas", "Ions by the loss of Me from RuMeX, in the gas", "Ions by the loss of X from RuMeX, in the gas", "Ions by the loss of X from RuX2, in the gas", "Ions by the loss of Me from RuMeₙ, in the gas"], "method": {"program": "PySCF 2.15.1, with density fitting. Our own code converges most of its orbitals, by direct minimisation, moves the atoms, and does some of its sums in a faster order.", "structures": "Relaxed in ωB97X-D3(BJ) and def2-TZVP (def2-SVP on C and H past 12 atoms), with core potentials beyond Kr, and with diffuse s and p functions for an anion. Differences of its forces gave the harmonic vibrations. Hirshfeld's charges and spins rest on spherical, spin-restricted Hartree–Fock atoms in their ground configurations, with fractional fillings.", "search": "A neutral's shapes, conformers and spins were searched with the learned potential OrbMol-v2, and then with DFT. Each ion was relaxed in its likely spins, first in def2-SVP, from the neutral's structure, from forms that the potential proposed and, with up to 8 atoms, from stretched and bent ones. It's the lowest form that any start reached, even if its bonds changed. Other isomers weren't searched for, and may lie lower.", "energies": "Differences of single points on those structures, with all electrons and scalar relativity (X2C), in x2c-TZVPPall with diffuse s, p and d functions (on H, x2c-TZVPall with a diffuse s). Each electronic state is the lowest found in ωB97X-D3(BJ), and the other methods start from it. Open shells are unrestricted, and so is a singlet where that was found to lower it. The main method is ωB97M-V, whose VV10 term is added after convergence, and B2GP-PLYP is a double hybrid. Each species has the spin that is lowest in ωB97M-V, unless all three other functionals put another lower. PBE0, and r²SCAN more so, tend to spread a hole or an extra electron too widely, which makes such ions too stable. An anion counts only if it holds its electron, in ωB97M-V and at its own structure, since the energy of one that doesn't depends on the basis.", "CCSD(T)": "On BHandHLYP's determinant of the same state, in x2c-QZVPPall with diffuse s to f functions (on H, x2c-TZVPPall with diffuse s and p). The empty orbitals are cut to the natural ones with fillings over about 10⁻⁴, and MP2 adds the rest. The valence is correlated, with the outer core of groups 1 to 12 and the filled d shell of groups 13 and 14. It isn't extrapolated to a complete basis.", "shared_terms": "Every method's value includes the same spin–orbit shift, from two-component X2C with Boettger's screening, in a split-valence basis, with 30% exact and 70% non-collinear Slater exchange, whose spin part is scaled where a transition metal's spin would otherwise change. In tests that scaling itself lowered a state by up to 0.14 eV (2% of an ionisation energy), and which states had it isn't recorded. The shift can also miss much of a degenerate level's lowering, which matters most in small radicals of heavy metals. Adiabatic values and thresholds are for 0 K, with the same unscaled zero-point energies. Vertical ones have none. An affinity is positive where the anion lies below the neutral.", "neutrals_whose_search_was_refined_in_PBE0-D3(BJ)_in_dft": ["CH3"]}, "checks_against_measurements": ["On 24 measured vertical ionisation energies of transition metals' compounds (d⁰ and d¹⁰ halides and oxides, metallocenes and two carbonyls), ωB97M-V is off by a mean of 0.22 eV (2.3%), which passes the limit of 5% that was set beforehand, as do its trends. It had no case like this one, so this counts as unchecked.", "On 23 measured adiabatic ionisation energies of transition metals' compounds (small oxides, carbonyls, Cp compounds and three monofluorides), ωB97M-V is off by a mean of 0.22 eV (2.9%), which passes the limit of 5% that was set beforehand, as do its trends. It had no case like this one, so this counts as unchecked.", "On 36 measured adiabatic electron affinities of transition metals' compounds (mostly oxides and carbonyls, with only two halides), ωB97M-V is off by a mean of 0.20 eV (9.8%), which passes the limit of 12% that was set beforehand, as do its trends. It had no case like this one, so this counts as unchecked.", "On 14 measured vertical detachment energies (two thirds of them of metal halides' closed-shell anions), ωB97M-V is off by a mean of 0.13 eV (2.7%), but that is too few to judge. It gave no value for 1 more. Its mean signed error is -2.0%, and its largest is 0.22 eV. Its differences between related molecules are 17% off, and 5 of the 5 that are clearly not zero have the right sign. The other methods' mean errors are PBE0-D3(BJ) 11.1% on 14, r²SCAN-D4 15.0% on 14, B2GP-PLYP-D3(BJ) 5.4% on 14, CCSD(T) 1.2% on 14.", "On 16 measured thresholds of dissociative ionisation (of halomethanes, three hydrides and three carbonyls), ωB97M-V is off by a mean of 0.25 eV (2.1%), which passes the limit of 3% that was set beforehand, as do its trends. It had no case like this one, so this counts as unchecked.", "Vertical affinities and the other thresholds have no check of their own."], "check_of_the_search": "120 of these molecules, of up to 25 atoms, were drawn at random and calculated again from other starts, with twice the search. Of 63 main-group ones, 59 kept their ionisation energies and adiabatic affinity within 0.05 eV (about 0.5% of an ionisation energy), and in 1 a value changed by over 0.2 eV or only one search found the ion. Of 57 with a transition metal, 54 kept their ionisation energies and adiabatic affinity within 0.05 eV (about 0.5% of an ionisation energy), and in none a value changed by over 0.2 eV or only one search found the ion.", "check_in_a_second_code": "Psi4 1.11 repeated ωB97M-V's single points for 56 small molecules drawn at random, from its own first guess and with no search for the electronic state. Of 99 adiabatic ionisation energies and affinities, 88 agree within 0.02 eV (about 0.2% of an ionisation energy, or 1% of an affinity), and 9 differ by over 0.1 eV. In 8 of those Psi4's total energies are the higher, as they would be if it stopped in a higher state. The median difference is 0.3 meV. ", "doubts": ["Some of these results are doubtful; see the notes after them."], "ionisation": {"vertical_ionisation_energy": {"eV": {"ωB97M-V": 7.49, "PBE0-D3(BJ)": 7.39, "r²SCAN-D4": 7.32, "B2GP-PLYP-D3(BJ)": 7.45, "CCSD(T)": 7.43}, "agreement": "They agree on its sign, and span 0.17 eV (2% of ωB97M-V's).", "of_which_eV": {"spin–orbit": -0.01}}, "adiabatic_ionisation_energy": {"eV": {"ωB97M-V": 7.39, "PBE0-D3(BJ)": 7.26, "r²SCAN-D4": 7.19, "B2GP-PLYP-D3(BJ)": 7.31, "CCSD(T)": 7.31}, "agreement": "They agree on its sign, and span 0.20 eV (3% of ωB97M-V's).", "of_which_eV": {"zero-point": 0.0, "spin–orbit": 0.0}}, "the_ion's_relaxation_from_the_neutral's_structure_in_ωB97M-V_eV": -0.12, "the_orbital_that_is_emptied_in_ωB97M-V": {"percent_on": {"Ru 4d": 94, "H 1s": 5}, "rms_radius_Å": 1.2, "without_that_electron_it_is_a": "quartet"}}, "attachment": {"vertical_electron_affinity": {"eV": {"ωB97M-V": 0.59, "PBE0-D3(BJ)": 0.54, "r²SCAN-D4": 0.66, "B2GP-PLYP-D3(BJ)": 0.42, "CCSD(T)": 0.74}, "agreement": "They agree on its sign, and span 0.32 eV (54% of ωB97M-V's).", "of_which_eV": {"spin–orbit": 0.0}}, "adiabatic_electron_affinity": {"eV": {"ωB97M-V": 1.04, "PBE0-D3(BJ)": 0.81, "r²SCAN-D4": 0.74, "B2GP-PLYP-D3(BJ)": 0.97, "CCSD(T)": 1.14}, "agreement": "They agree on its sign, and span 0.40 eV (38% of ωB97M-V's).", "of_which_eV": {"zero-point": 0.11, "spin–orbit": 0.01}}, "anion's_vertical_detachment_energy": {"eV": {"ωB97M-V": 1.74, "PBE0-D3(BJ)": 1.51, "r²SCAN-D4": 1.55, "B2GP-PLYP-D3(BJ)": 1.72, "CCSD(T)": 1.71}, "agreement": "They agree on its sign, and span 0.23 eV (13% of ωB97M-V's).", "of_which_eV": {"spin–orbit": 0.01}}, "the_ion's_relaxation_from_the_neutral's_structure_in_ωB97M-V_eV": -0.33, "the_extra_electron's_orbital_in_the_relaxed_anion_in_ωB97M-V": {"percent_on": {"Ru 5s": 46, "Ru 4d": 44, "C 2p": 10}, "rms_radius_Å": 1.8, "without_that_electron_it_is_a": "quintet"}}, "breaking": {"a_threshold_is": "The least energy that an electron has to bring, for two parts at rest in their lowest forms. An ion can appear later than that, since no barrier or rate of breaking is calculated, and attachment happens only at the molecule's resonances, which aren't calculated either. A negative threshold means that the step gives out energy. To break a bond into neutrals or an ion pair, an electron usually has to excite the molecule first, which can take several eV more than the energy given. Only the breaks that are listed were calculated, and another, such as one within a ligand or the loss of H2 or HX, may need less.", "breaks": [{"parts": [{"species": "RuMe", "name": "methylruthenium", "spins": {"RuMe": "quartet", "RuMe⁺": "quintet", "RuMe⁻": "triplet"}, "in_ωB97M-V_eV": {"adiabatic ionisation energy": 7.51, "adiabatic electron affinity": 0.7}}, {"species": "CH3", "name": "methyl radical", "spins": {"CH3": "doublet", "CH3⁺": "singlet", "CH3⁻": "singlet"}, "in_ωB97M-V_eV": {"adiabatic ionisation energy": 9.74, "adiabatic electron affinity": 0.05}}], "thresholds": [{"bond dissociation energy at 0 K": "RuMe2 → RuMe + CH3", "eV": {"ωB97M-V": 2.3, "PBE0-D3(BJ)": 2.28, "r²SCAN-D4": 2.3, "B2GP-PLYP-D3(BJ)": 2.29, "CCSD(T)": 2.33}, "agreement": "They agree on its sign, and span 0.05 eV (2% of ωB97M-V's).", "of_which_eV": {"zero-point": -0.17, "spin–orbit": 0.0}}, {"dissociative ionisation": "e⁻ + RuMe2 → RuMe⁺ + CH3 + 2 e⁻", "eV": {"ωB97M-V": 9.81, "PBE0-D3(BJ)": 9.74, "r²SCAN-D4": 9.76, "B2GP-PLYP-D3(BJ)": 9.73, "CCSD(T)": 9.75}, "agreement": "They agree on its sign, and span 0.08 eV (1% of ωB97M-V's).", "of_which_eV": {"zero-point": -0.17, "spin–orbit": -0.01}, "dissociation_energy_of_RuMe2⁺_into_these_in_ωB97M-V_eV": 2.42}, {"dissociative ionisation": "e⁻ + RuMe2 → RuMe + CH3⁺ + 2 e⁻", "eV": {"ωB97M-V": 12.04, "PBE0-D3(BJ)": 12.27, "r²SCAN-D4": 12.46, "B2GP-PLYP-D3(BJ)": 12.07, "CCSD(T)": 12.13}, "agreement": "They agree on its sign, and span 0.42 eV (3% of ωB97M-V's).", "of_which_eV": {"zero-point": -0.13, "spin–orbit": 0.0}, "dissociation_energy_of_RuMe2⁺_into_these_in_ωB97M-V_eV": 4.65}, {"dissociative attachment": "e⁻ + RuMe2 → RuMe⁻ + CH3", "eV": {"ωB97M-V": 1.61, "PBE0-D3(BJ)": 1.64, "r²SCAN-D4": 1.53, "B2GP-PLYP-D3(BJ)": 1.7, "CCSD(T)": 1.49}, "agreement": "They agree on its sign, and span 0.21 eV (13% of ωB97M-V's).", "of_which_eV": {"zero-point": -0.19, "spin–orbit": -0.01}, "dissociation_energy_of_RuMe2⁻_into_these_in_ωB97M-V_eV": 2.65}, {"dissociative attachment": "e⁻ + RuMe2 → RuMe + CH3⁻", "eV": {"ωB97M-V": 2.25, "PBE0-D3(BJ)": 2.36, "r²SCAN-D4": 2.43, "B2GP-PLYP-D3(BJ)": 2.34, "CCSD(T)": 2.27}, "agreement": "They agree on its sign, and span 0.18 eV (8% of ωB97M-V's).", "of_which_eV": {"zero-point": -0.2, "spin–orbit": 0.0}, "dissociation_energy_of_RuMe2⁻_into_these_in_ωB97M-V_eV": 3.29}, {"ion pair": "e⁻ + RuMe2 → RuMe⁺ + CH3⁻ + e⁻", "eV": {"ωB97M-V": 9.76, "PBE0-D3(BJ)": 9.82, "r²SCAN-D4": 9.89, "B2GP-PLYP-D3(BJ)": 9.78, "CCSD(T)": 9.7}, "agreement": "They agree on its sign, and span 0.19 eV (2% of ωB97M-V's).", "of_which_eV": {"zero-point": -0.2, "spin–orbit": -0.01}}]}], "notes": ["In ωB97M-V the lowest dissociative ionisation here is e⁻ + RuMe2 → RuMe⁺ + CH3 + 2 e⁻, at 9.81 eV. It's the lowest in the other methods too.", "In ωB97M-V the lowest dissociative attachment here is e⁻ + RuMe2 → RuMe⁻ + CH3, at 1.61 eV. It's the lowest in the other methods too."]}, "structures": [{"species": "RuMe2", "spin": "triplet", "⟨S²⟩_in_ωB97M-V": 2.01, "spins_relaxed": ["singlet", "triplet", "quintet"], "electronic_energies_of_other_low_spins_over_this_one_eV": {"singlet": {"ωB97M-V": 0.31, "PBE0-D3(BJ)": 0.35, "r²SCAN-D4": 0.34, "B2GP-PLYP-D3(BJ)": 0.36, "note": "This is a mixture of spins (⟨S²⟩ is 0.98 in ωB97M-V), so the pure singlet's gap may differ much. It's probably about twice as large."}}, "starts_relaxed": {"by the learned potential": 54, "by DFT": 3}, "in_ωB97X-D3(BJ)": {"parts": [{"part": "Ru", "count": 1, "Hirshfeld_charge_e": 0.37, "Hirshfeld_spin": 1.95}, {"part": "Me", "count": 2, "distances_Å": {"Ru–C": 2.006}, "Hirshfeld_charge_e": -0.18, "Hirshfeld_spin": 0.03}], "angles_degrees": {"C–Ru–C": [108]}, "zero_point_energy_eV": 1.906, "atoms_Å": "Ru 0.000 0.000 0.000; C -1.930 0.470 0.279; H -2.174 1.444 -0.161; H -2.109 0.523 1.365; H -2.594 -0.290 -0.146; C 0.326 -0.092 -1.977; H -0.288 -0.866 -2.450; H 0.124 0.869 -2.463; H 1.388 -0.345 -2.131"}}, {"species": "RuMe2⁺", "spin": "quartet", "⟨S²⟩_in_ωB97M-V": 3.76, "spins_relaxed": ["doublet", "quartet", "sextet"], "electronic_energies_of_other_low_spins_over_this_one_eV": {"doublet": {"ωB97M-V": 0.37, "PBE0-D3(BJ)": 0.52, "r²SCAN-D4": 0.52, "B2GP-PLYP-D3(BJ)": 0.51, "note": "This is a mixture of spins (⟨S²⟩ is 1.00 in ωB97M-V), so the pure doublet's gap may differ much."}}, "starts_relaxed": {"by the learned potential": 42, "by DFT": 5}, "in_ωB97X-D3(BJ)": {"parts": [{"part": "Ru", "count": 1, "Hirshfeld_charge_e": 0.82, "Hirshfeld_spin": 2.73}, {"part": "Me", "count": 2, "distances_Å": {"Ru–C": 1.984}, "Hirshfeld_charge_e": 0.09, "Hirshfeld_spin": 0.13}], "angles_degrees": {"C–Ru–C": [108]}, "zero_point_energy_eV": 1.908, "atoms_Å": "Ru 0.000 0.000 0.000; C 0.637 0.991 -1.596; H 0.721 0.244 -2.396; H -0.057 1.787 -1.871; H 1.618 1.399 -1.320; C -1.730 0.786 0.570; H -1.579 1.122 1.604; H -2.020 1.616 -0.076; H -2.459 -0.033 0.515"}}, {"species": "RuMe2⁻", "spin": "quartet", "⟨S²⟩_in_ωB97M-V": 3.77, "spins_relaxed": ["doublet", "quartet", "sextet"], "electronic_energies_of_other_low_spins_over_this_one_eV": {"doublet": {"ωB97M-V": 0.28, "PBE0-D3(BJ)": 0.12, "r²SCAN-D4": -0.07, "B2GP-PLYP-D3(BJ)": 0.37}}, "starts_relaxed": {"by the learned potential": 32, "by DFT": 5}, "in_ωB97X-D3(BJ)": {"parts": [{"part": "Ru", "count": 1, "Hirshfeld_charge_e": -0.03, "Hirshfeld_spin": 2.85}, {"part": "Me", "count": 2, "distances_Å": {"Ru–C": 2.176}, "Hirshfeld_charge_e": -0.48, "Hirshfeld_spin": 0.07}], "angles_degrees": {"C–Ru–C": [170]}, "zero_point_energy_eV": 1.797, "atoms_Å": "Ru 0.000 0.000 0.000; C -0.913 -0.194 -1.966; H -0.610 -1.127 -2.463; H -0.631 0.635 -2.630; H -2.012 -0.201 -1.904; C 1.228 0.296 1.771; H 0.612 0.405 2.677; H 1.906 -0.553 1.940; H 1.850 1.198 1.690"}}], "notes_on_the_results": {"doubts": ["The methods disagree on the spin of RuMe2⁻: the doublet is lower in r²SCAN-D4, by up to 0.07 eV. The relaxed RuMe2⁻ is taken as the quartet in every method.", "The triplet of RuMe⁺ lies too close to its quintet to be sure of its spin.", "In ωB97M-V, RuMe⁻ is a mixture of spins (⟨S²⟩ is 2.24, against 2.00 for a pure triplet), and no energy is corrected for that.", "In r²SCAN-D4, RuMe2⁺ at the neutral's structure slid away from the electronic state that it started in.", "In the reference determinant of CCSD(T), RuMe2⁻ at the neutral's structure is a mixture of spins (⟨S²⟩ is 1.24, against 0.75 for a pure doublet), which makes CCSD(T) and B2GP-PLYP-D3(BJ) less sure."]}, "run_times": ["search over shapes, conformers and spins, with the learned potential OrbMol-v2, 2 runs (5 to 9 atoms): 15 to 38 s each on 4 vCPUs (AMD EPYC).", "ωB97X-D3(BJ) relaxations of a neutral species, with its vibrations, and its single points in four functionals and with spin–orbit coupling, and its ions at that structure, its Hartree–Fock orbitals and its dipole in small fields, in PySCF, 3 runs (4 to 9 atoms): 35 to 928 s each on 4 vCPUs (AMD EPYC).", "CCSD(T) in a quadruple-zeta basis, in PySCF, 9 runs (5 to 9 atoms): 108 to 563 s each on 8 vCPUs (AMD EPYC).", "search over the ions' shapes, conformers and spins, with the learned potential OrbMol-v2, 3 runs (4 to 9 atoms): 18 to 46 s each on 4 vCPUs (AMD EPYC).", "ωB97X-D3(BJ) relaxations of a cation, with its vibrations, and its single points in four functionals and with spin–orbit coupling, in PySCF, 3 runs (4 to 9 atoms): 17 to 907 s each on 4 vCPUs (AMD EPYC).", "ωB97X-D3(BJ) relaxations of an anion, with its vibrations, and its single points in four functionals and with spin–orbit coupling, in PySCF, 3 runs (4 to 9 atoms): 29 to 1,001 s each on 4 vCPUs (AMD EPYC).", "CCSD(T) in a quadruple-zeta basis, in PySCF, 3 runs (4 atoms): 9 to 14 s each on 4 vCPUs (AMD EPYC)."]}